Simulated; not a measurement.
{"formula": "Fe4As3", "space_group": "C2/m", "property": "magnetic ground state among collinear orders", "method": {"name": "r²SCAN", "program": "dft", "known_error": "On metals of V to Ni other than oxides and halides in our tests, it told rightly whether a magnet has a net moment or is an antiferromagnet in 82 of 96, made strong magnets' net moments 14% too large on average, and gave moments to 13 of 22 that have no magnetic order. Its competing phases and elements may have used any of our builds. Put on one zero, their energies agreed within 0.13 meV per atom in nine of ten, but about one magnetic run in fifty ended in another state."}, "notes": ["The moments are spins alone, and a site's is that within a sphere whose radius is about 0.4 of its atom's shortest bond.", "A label such as Fe1 counts that element's sites, in the structure's order.", "r²SCAN puts the magnetic metals Cr, Fe and Co too low in energy beside many of their compounds, so one that has been made can seem unstable, most of all where that element is among its competing phases.", "Plain r²SCAN's moments in the antiferromagnetic metals that we tested were about right where the measured ones are large, but 1 to 2 μB too high where those are about 2 μB or less. Plain r²SCAN also gives moments, small or large, to many metals that have no magnetic order."], "caution": "Some of these results are doubtful; see the notes after them.", "structure": {"cell": {"a": 12.184, "b": 3.545, "c": 9.808, "beta": 106.98}, "sites": [["Fe", "2a", 0, 0, 0], ["Fe", "2c", 0, 0, 0.5], ["Fe", "4i", 0.2113, 0, 0.149], ["Fe", "4i", 0.3678, 0, 0.5517], ["Fe", "4i", 0.4235, 0, 0.2942], ["As", "4i", 0.0557, 0, 0.2637], ["As", "4i", 0.2057, 0, 0.6574], ["As", "4i", 0.3658, 0, 0.0306]], "relaxed_in": "r²SCAN", "starting_structure": "a guess, made by putting other elements into another crystal's structure, and relaxing or resizing it with learned potentials"}, "values": {"magnetic_order": "antiferromagnetic", "kind_of_order_is_decided_in_this_method": true, "net_moment_μB_per_formula_unit": 0.0, "site_moments_μB": {"Fe1": [2.48, -2.48], "Fe2": [2.84, -2.84], "Fe3": [2.62, -2.62], "Fe4": [2.82, -2.82], "Fe5": [2.55, -2.55]}, "list_of_orders": [{"order": "the ground state's order (spins opposed in none of the Fe2–Fe4 pairs at 2.54 Å, none of the Fe1–Fe3 pairs at 2.56 Å, none of the Fe3–Fe5 pairs at 2.56 Å and all of the Fe4–Fe4 pairs at 3.27 Å)", "energy_meV_per_magnetic_atom": -40}, {"order": "parallel spins", "energy_meV_per_magnetic_atom": 0}, {"order": "spins opposed in none of the Fe2–Fe4 pairs at 2.54 Å, all of the Fe1–Fe3 pairs at 2.56 Å, none of the Fe3–Fe5 pairs at 2.56 Å and none of the Fe4–Fe4 pairs at 3.27 Å", "energy_meV_per_magnetic_atom": 11.9}, {"order": "spins opposed in all of the Fe2–Fe4 pairs at 2.54 Å, none of the Fe1–Fe3 pairs at 2.56 Å, all of the Fe3–Fe5 pairs at 2.56 Å and none of the Fe4–Fe4 pairs at 3.27 Å", "energy_meV_per_magnetic_atom": 92}]}, "ground_state": {"method": "r²SCAN", "program": "dft", "energy_above_hull_meV_per_atom": 64}, "notes_on_the_results": {"notes": ["By their coarse meshes of k-points, the list's energies can be several meV off.", "Spins are parallel out to 2.80 Å, and opposed in all of the Fe4–Fe4 pairs at 3.27 Å and in none of the Fe1–Fe1 pairs at 3.55 Å.", "This is the lowest state found from 58 collinear starts. The list's distances and energies, per Fe, are from rougher runs with fewer k-points, on one structure close to the final one. With the two compared states relaxed and with the full k-points, this state lies 7.2 meV per Fe below parallel spins. The list leaves out further states, from +28 up."]}}